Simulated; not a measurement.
{"formula": "Cr2TiS4", "space_group": "C2/m", "property": "magnetic moments under pressure", "method": {"name": "r²SCAN, from cells of slightly less and more volume with the shape and atoms relaxed, at 0 K", "program": "dft", "known_error": "In our tests of r²SCAN on three strongly magnetic metals, the net moment's fall with pressure was within 12% of the measured one in two of them, but three times too small in YFe₂, and in 29 crystals whose d ln m/d ln V was 1 or more, another meta-GGA found no magnetic order in half, and typically differed by a factor of two in the rest."}, "notes": ["The remaining notes are on the crystal's structure and ground state.", "r²SCAN can give a metal moments that are too large, or that the real one lacks, and can choose the wrong order."], "caution": "Some of these results are doubtful; see the notes after them.", "structure": {"cell": {"a": 13.012, "b": 3.469, "c": 6.141, "beta": 117.68}, "sites": [["Cr", "4i", 0.2639, 0, 0.2781], ["Ti", "2a", 0, 0, 0], ["S", "4i", 0.1292, 0, 0.4477], ["S", "4i", 0.3649, 0, 0.0245]], "relaxed_in": "r²SCAN", "starting_structure": "a calculated one from the Materials Project"}, "values": {"log_moment_slope_with_log_volume": null, "hydrostatic_bulk_modulus_GPa": 77.9}, "ground_state": {"method": "r²SCAN", "program": "dft", "energy_above_hull_meV_per_atom": 10, "magnetic_order": "ferromagnetic", "kind_of_order_is_decided_in_this_method": false}, "notes_on_the_results": {"notes": ["With 2% less and more volume (steps of 0.02 in ln V), and the shape and atoms relaxed, in the same magnetic order, the pressure changes by +1.50 and −1.61 GPa, which is a bulk modulus of 77.9 GPa. Each 1% of volume changes a by 0.42%, b by 0.32% and c by 0.31%, and the angles too.", "The integral of the spin density's size, which is 1.24 μB per atom, changes by −2.11% when squeezed and by +1.03% when stretched. Those make no single slope, as where the spin state changes. The squeezed side alone gives a d ln m/d ln V of 1.06 and the stretched side 0.52, and neither counts as a result.", "The remaining notes are on the crystal's structure and ground state.", "The magnetic order is undecided, since the lowest states are too close to rank with confidence.", "The gap depends on the order: in r²SCAN and on the same k-points, another state, with opposed spins and no net moment, has a gap of 0.24 eV.", "A non-collinear magnetic order, of which none was calculated, is likely to be lower.", "The ground state's bands, in r²SCAN, touch or overlap only slightly, and that functional can close a real gap."]}, "run_times": {"this_property": ["r²SCAN relaxation in a fixed cell, 7 runs (7 atoms, 768 k-points, spin-polarised): from 25 s (3 steps) to 43 s (4 steps) on 16 vCPUs, summing to 3.9 min."]}}